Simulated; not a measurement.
{"material": "amorphous SiO₂/largely crystalline HfO₂ with an oxide layer of 75% Sr and 25% Te", "family": "dipole layers between amorphous silica and largely crystalline hafnia", "design": {"dopant": "Te", "codopant": "Sr", "share": 75}, "added_cations_1e14_per_cm2": {"Sr": 5.44, "Te": 1.81}, "method": "Learned potentials made this structure. NEP89 quenched the two films, and PET-MAD relaxed them, and then, with every mass set to 25 u, melted the middle of the stack at 5000 K, held it at 3200 K for 4.5 ps, cooled it to 1400 K in 9 ps and then to 100 K, and relaxed it. r²SCAN at 500 eV (PAW, Γ point, dipole correction) then relaxed it for up to 12 steps, towards 0.12 eV/Å. Atoms tagged 0 stayed where the potentials put them, and those tagged 2 moved as one body. The undoped stacks' and crystalline oxides' values were calculated beforehand in the DFT code, with the same PAW files. A threshold shift is the vacuum step of a blank, which is the same stack with a layer of HfO₂, less this stack's.", "check_against_measurements": "This method missed its check: for six elements, differences between mean shifts were 0.32 V off, where 0.25 was allowed and predicting no change gives 0.44. That supports a large change's direction, and not its size. The other quantities are unchecked. Measured with Sr alone, in other stacks: the most negative of five caps of unknown dose (Kirsch et al., Applied Physics Letters, 2008), whose shifts were 0.25 to 0.6 V in size (Sivasubramani et al., VLSI Symposium 2007). No measured shift was compared for Te.", "limits": "There is no silicon channel, gate metal or fixed charge, and the layer was put at the interface by hand. The potentials have no explicit long-range electrostatics. PET-MAD's energies favour large dipoles more than r²SCAN's do, so it probably exaggerates differences between layers. The slab's free faces can set its gap. The melt's height is fixed by an assumed volume for each oxide, which the added thickness mostly repeats.", "note": "This is one small glass. Its step scatters from glass to glass by 0.6 to 1.2 V, depending on the layer, so only the mean of many is a prediction. A state's shares are as the DFT code divides it among the atoms, and another division would give other shares.", "zero_of_the_shifts": "The blank only adds HfO₂ to HfO₂, which should shift nothing, yet its vacuum step lies 0.26 ± 0.05 V from that of the stack with no layer, for an unknown cause. So the zero of these shifts is unsure by about that much, and those from the blank were mostly more negative than the measured ones.", "threshold_shift_of_all_cells_V": {"mean": -1.175, "standard_error": 0.09, "cells": 128, "mean_from_the_stack_with_no_layer": -0.911}, "r2SCAN": {"vacuum_step_hafnia_less_silica_eV": -1.904, "slab_gap_eV": 3.642, "highest_filled_state_shares": {"O": 0.95, "Si": 0.04, "Hf": 0.0, "Sr": 0.01, "Te": 0.0}, "lowest_empty_state_shares": {"O": 0.45, "Si": 0.01, "Hf": 0.02, "Sr": 0.02, "Te": 0.5}, "threshold_shift_V": 0.849, "largest_force_left_eV_per_angstrom": 0.059, "dopants": {"Sr": {"effective_coordination_number": 5.24, "oxygen_bond_angstrom": 2.533, "share_of_its_oxygens_on_Si": 0.4, "share_of_its_oxygens_on_Hf": 0.56}, "Te": {"effective_coordination_number": 3.35, "oxygen_bond_angstrom": 1.938, "share_of_its_oxygens_on_Si": 0.33, "share_of_its_oxygens_on_Hf": 0.33}}, "Si_O_Si_bridges": 44, "oxygens_on_one_Si": 9, "O_O_bonds": 0}, "structure_from_the_learned_potentials": {"cell_angstrom": [10.5, 10.5, 29.0], "elements": "O Si O O O Si Si Si Si O O Si O O Si O O Si O O O Si O O O O O Si Si Si O O O O O Si O Si O Si O O O Si Si O O O Si Si O O Si O Si O O O O O O Si O O Si O O O O O O Si Hf O O Hf O Hf O Hf O O Hf O Hf O O O O O Hf Hf Hf O O Hf O O O Hf O Hf O Hf O O O O Hf Hf Hf Hf O Hf O O O Hf O O O O O Hf O Hf O O O O Hf O O O O Hf O O O O O Hf O O Sr O O O Sr Sr Sr O Sr O Te O Sr Te O O O O", "tags": "000101101000011110101101111000110100010111000001100111101000011001010111222211211122221111112221221122221111221112222112212122111112211121222211111111111111111111", "positions_angstrom": [[9.705, 2.914, 5.117], [5.353, 4.503, 6.528], [2.316, 9.972, 5.642], [7.227, 3.575, 10.549], [0.91, 6.389, 7.458], [8.844, 6.533, 11.836], [5.405, 8.962, 10.625], [0.956, 6.766, 5.858], [2.372, 8.528, 10.639], [6.154, 0.969, 7.723], [7.594, 1.298, 5.555], [10.492, 2.656, 8.267], [0.578, 3.699, 7.172], [6.489, 8.574, 9.472], [2.475, 2.678, 12.406], [1.657, 7.223, 9.913], [9.798, 2.827, 14.786], [9.18, 1.547, 5.894], [6.16, 8.778, 12.068], [6.654, 5.392, 6.148], [8.906, 2.527, 12.15], [3.657, 2.742, 14.477], [1.204, 1.643, 8.645], [6.598, 8.194, 14.697], [7.492, 6.574, 12.756], [2.105, 9.942, 9.935], [9.238, 5.035, 11.445], [7.882, 5.614, 7.154], [3.874, 9.891, 6.178], [2.011, 6.292, 8.643], [10.04, 7.254, 12.69], [6.486, 6.074, 9.949], [5.508, 2.968, 6.011], [2.704, 2.833, 10.855], [10.183, 0.298, 5.544], [0.75, 9.684, 6.107], [4.953, 0.424, 5.476], [7.416, 7.263, 9.359], [9.308, 1.839, 7.492], [3.582, 3.483, 9.624], [10.016, 0.021, 9.956], [4.889, 4.144, 10.404], [0.666, 5.363, 5.035], [6.073, 1.426, 6.158], [3.725, 6.947, 6.341], [9.153, 5.271, 6.309], [5.13, 4.514, 8.149], [2.5, 4.72, 9.116], [8.832, 3.554, 10.863], [10.303, 4.247, 5.851], [4.221, 5.457, 5.883], [9.849, 3.246, 9.652], [0.839, 0.091, 9.102], [3.985, 8.232, 10.618], [6.298, 4.504, 9.421], [3.804, 10.355, 7.742], [0.908, 2.606, 12.697], [2.442, 7.147, 5.405], [4.506, 8.368, 6.104], [0.769, 9.697, 7.74], [0.193, 8.203, 5.641], [6.224, 7.595, 13.281], [4.936, 6.65, 13.36], [7.91, 7.113, 7.804], [4.909, 0.551, 8.692], [1.798, 8.516, 12.142], [7.689, 4.542, 8.375], [4.164, 2.092, 8.929], [3.37, 6.848, 7.937], [5.224, 0.021, 10.185], [8.61, 7.463, 10.494], [10.012, 2.088, 13.352], [0.878, 6.579, 23.526], [0.87, 2.577, 21.958], [0.878, 5.102, 22.142], [4.376, 1.325, 23.539], [4.249, 0.971, 18.506], [2.713, 10.025, 18.164], [2.628, 5.428, 23.958], [0.705, 2.408, 19.814], [6.41, 5.506, 16.555], [7.395, 1.214, 17.931], [6.126, 3.988, 22.432], [6.128, 0.177, 23.965], [0.875, 1.322, 23.538], [7.874, 10.355, 22.144], [9.505, 1.301, 19.802], [1.824, 7.686, 14.597], [7.757, 3.792, 18.317], [0.772, 3.546, 18.094], [0.86, 4.141, 15.76], [4.489, 2.499, 19.831], [7.877, 6.578, 23.529], [4.373, 7.826, 21.951], [0.876, 10.357, 22.137], [9.582, 4.864, 18.446], [2.625, 2.619, 23.913], [7.872, 2.578, 21.953], [8.339, 6.419, 18.571], [7.772, 7.859, 19.795], [6.129, 7.868, 23.906], [7.876, 1.326, 23.537], [4.377, 10.353, 22.15], [2.626, 3.986, 22.437], [9.586, 3.813, 20.279], [4.413, 3.831, 18.337], [2.744, 9.068, 20.225], [2.453, 2.817, 15.537], [6.126, 9.24, 22.434], [9.625, 9.243, 22.423], [6.045, 10.374, 18.651], [2.615, 5.047, 18.558], [10.154, 9.134, 15.74], [4.377, 6.573, 23.534], [2.62, 7.871, 23.904], [9.619, 2.622, 23.915], [7.872, 7.828, 21.944], [1.049, 7.74, 19.845], [2.593, 3.482, 20.204], [9.627, 5.433, 23.956], [4.376, 5.102, 22.143], [5.214, 2.948, 14.765], [9.627, 7.873, 23.894], [4.389, 7.644, 19.779], [4.373, 2.574, 21.953], [2.625, 9.239, 22.429], [4.282, 6.3, 18.194], [1.161, 8.728, 18.173], [9.65, 8.651, 20.213], [6.074, 9.072, 20.303], [6.051, 5.131, 18.449], [9.628, 0.178, 23.954], [6.127, 5.426, 23.957], [7.55, 8.989, 18.149], [2.425, 9.975, 16.15], [7.802, 2.344, 19.758], [2.622, 0.176, 23.957], [2.738, 6.474, 20.094], [7.876, 5.105, 22.141], [0.879, 7.827, 21.94], [6.123, 2.619, 23.908], [9.624, 3.99, 22.438], [6.103, 3.757, 20.284], [6.136, 6.552, 19.925], [9.688, 10.251, 17.967], [9.585, 4.946, 16.472], [1.494, 0.912, 18.857], [4.515, 8.932, 18.13], [8.29, 7.214, 16.111], [8.703, 10.044, 11.664], [4.32, 6.916, 15.828], [6.147, 1.21, 20.187], [7.447, 3.132, 16.002], [2.23, 5.363, 16.648], [1.415, 6.648, 13.003], [0.634, 6.01, 18.968], [5.621, 4.463, 12.646], [1.153, 9.617, 14.758], [0.698, 5.314, 14.193], [9.865, 0.504, 13.474], [3.275, 1.549, 13.324], [3.237, 3.913, 13.253]]}, "structure_after_r2SCAN": {"cell_angstrom": [10.5, 10.5, 29.0], "elements": "O Si O O O Si Si Si Si O O Si O O Si O O Si O O O Si O O O O O Si Si Si O O O O O Si O Si O Si O O O Si Si O O O Si Si O O Si O Si O O O O O O Si O O Si O O O O O O Si Hf O O Hf O Hf O Hf O O Hf O Hf O O O O O Hf Hf Hf O O Hf O O O Hf O Hf O Hf O O O O Hf Hf Hf Hf O Hf O O O Hf O O O O O Hf O Hf O O O O Hf O O O O Hf O O O O O Hf O O Sr O O O Sr Sr Sr O Sr O Te O Sr Te O O O O", "tags": "000101101000011110101101111000110100010111000001100111101000011001010111222211211122221111112221221122221111221112222112212122111112211121222211111111111111111111", "positions_angstrom": [[9.705, 2.914, 5.117], [5.353, 4.503, 6.528], [2.316, 9.972, 5.642], [7.218, 3.58, 10.534], [0.91, 6.389, 7.458], [8.834, 6.579, 11.813], [5.393, 8.973, 10.579], [0.956, 6.766, 5.858], [2.372, 8.546, 10.602], [6.154, 0.969, 7.723], [7.594, 1.298, 5.555], [10.492, 2.656, 8.267], [0.578, 3.699, 7.172], [6.434, 8.568, 9.397], [2.478, 2.701, 12.359], [1.648, 7.235, 9.9], [9.842, 2.829, 14.751], [9.18, 1.547, 5.894], [6.188, 8.808, 11.994], [6.654, 5.392, 6.148], [8.895, 2.593, 12.148], [3.666, 2.797, 14.419], [1.204, 1.643, 8.645], [6.554, 8.338, 14.624], [7.508, 6.637, 12.777], [2.119, 9.963, 9.912], [9.21, 5.084, 11.4], [7.882, 5.614, 7.154], [3.874, 9.891, 6.178], [2.011, 6.292, 8.643], [10.049, 7.28, 12.648], [6.489, 6.08, 9.956], [5.508, 2.968, 6.011], [2.701, 2.83, 10.809], [10.183, 0.298, 5.544], [0.75, 9.684, 6.107], [4.953, 0.424, 5.476], [7.394, 7.278, 9.343], [9.308, 1.839, 7.492], [3.589, 3.489, 9.596], [10.022, 0.036, 9.944], [4.883, 4.152, 10.393], [0.666, 5.363, 5.035], [6.073, 1.426, 6.158], [3.725, 6.947, 6.341], [9.153, 5.271, 6.309], [5.13, 4.514, 8.149], [2.501, 4.725, 9.099], [8.823, 3.588, 10.843], [10.303, 4.247, 5.851], [4.221, 5.457, 5.883], [9.853, 3.265, 9.647], [0.843, 0.096, 9.092], [3.98, 8.236, 10.592], [6.295, 4.512, 9.416], [3.804, 10.355, 7.742], [0.91, 2.632, 12.639], [2.442, 7.147, 5.405], [4.506, 8.368, 6.104], [0.769, 9.697, 7.74], [0.193, 8.203, 5.641], [6.221, 7.672, 13.229], [4.926, 6.74, 13.29], [7.91, 7.113, 7.804], [4.909, 0.551, 8.692], [1.799, 8.542, 12.103], [7.689, 4.542, 8.375], [4.176, 2.097, 8.908], [3.37, 6.848, 7.937], [5.226, 0.039, 10.185], [8.576, 7.516, 10.482], [10.022, 2.115, 13.301], [0.873, 6.731, 23.321], [0.864, 2.729, 21.753], [0.873, 5.254, 21.937], [4.371, 1.477, 23.333], [4.228, 1.111, 18.339], [2.708, 10.171, 17.967], [2.622, 5.58, 23.753], [0.694, 2.546, 19.611], [6.409, 5.66, 16.374], [7.386, 1.383, 17.732], [6.12, 4.14, 22.227], [6.123, 0.328, 23.759], [0.869, 1.474, 23.333], [7.869, 10.507, 21.939], [9.494, 1.452, 19.593], [1.8, 7.71, 14.512], [7.749, 3.959, 18.132], [0.741, 3.67, 17.893], [0.874, 4.188, 15.668], [4.483, 2.652, 19.629], [7.871, 6.73, 23.324], [4.367, 7.978, 21.745], [0.871, 10.509, 21.931], [9.571, 5.021, 18.258], [2.62, 2.77, 23.707], [7.866, 2.73, 21.747], [8.382, 6.6, 18.385], [7.776, 8.033, 19.586], [6.123, 8.02, 23.701], [7.87, 1.478, 23.331], [4.372, 10.505, 21.944], [2.621, 4.138, 22.231], [9.583, 3.957, 20.08], [4.413, 3.968, 18.136], [2.739, 9.23, 20.018], [2.476, 2.87, 15.494], [6.12, 9.392, 22.229], [9.62, 9.394, 22.217], [6.037, 10.534, 18.444], [2.614, 5.201, 18.392], [10.195, 9.214, 15.575], [4.371, 6.725, 23.328], [2.614, 8.023, 23.698], [9.613, 2.774, 23.709], [7.866, 7.98, 21.738], [1.039, 7.887, 19.645], [2.584, 3.633, 20.001], [9.622, 5.585, 23.751], [4.37, 5.254, 21.938], [5.226, 3.018, 14.68], [9.621, 8.025, 23.688], [4.39, 7.802, 19.584], [4.367, 2.726, 21.748], [2.619, 9.391, 22.223], [4.267, 6.442, 18.022], [1.161, 8.869, 17.978], [9.651, 8.818, 20.016], [6.066, 9.239, 20.1], [6.037, 5.279, 18.249], [9.622, 0.33, 23.749], [6.121, 5.578, 23.752], [7.547, 9.154, 17.948], [2.486, 10.023, 15.951], [7.797, 2.499, 19.56], [2.616, 0.328, 23.752], [2.737, 6.638, 19.918], [7.87, 5.257, 21.936], [0.873, 7.979, 21.734], [6.118, 2.771, 23.702], [9.619, 4.142, 22.232], [6.092, 3.913, 20.085], [6.145, 6.723, 19.702], [9.683, 10.412, 17.738], [9.58, 5.068, 16.292], [1.47, 1.068, 18.615], [4.517, 9.074, 17.921], [8.325, 7.337, 15.918], [8.659, 10.08, 11.608], [4.281, 7.162, 15.705], [6.147, 1.366, 19.984], [7.472, 3.248, 15.831], [2.22, 5.483, 16.488], [1.416, 6.664, 12.927], [0.641, 6.143, 18.797], [5.6, 4.547, 12.614], [1.195, 9.646, 14.588], [0.703, 5.321, 14.063], [9.871, 0.531, 13.386], [3.279, 1.589, 13.291], [3.227, 3.951, 13.192]]}, "run_times": ["melt and quench of 2 cells with the learned potential PET-MAD, 64 runs (162 atoms): 2,706 to 5,179 s each on 4 vCPUs (AMD EPYC, Intel Xeon).", "r²SCAN relaxation, 128 runs (162 atoms): 121 to 1,333 s each on 16 vCPUs (AMD EPYC, Intel Xeon).", "HSE06 single point, 4 runs (162 atoms): 609 to 1,243 s each on 16 vCPUs (AMD EPYC, Intel Xeon)."]}